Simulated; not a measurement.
{"formula": "SrZrO3", "space_group": "R-3c", "property": "orbital make-up of the electronic states", "method": {"name": "r²SCAN, with Löwdin's projections of the states", "program": "our DFT code", "known_error": "In our tests on 61 crystals, our DFT code and VASP agreed within 0.05 eV on a centre and 1 point on a share nine times in ten, but another choice of orbitals often changes a share by 10 to 60% of itself, and typically moves a centre by 0.1 eV, or by 0.3 for an early metal's d and 0.7 for a metal's p."}, "notes": ["Our DFT code projects the states on free atoms' orbitals, made orthogonal by Löwdin's method, and our own script averages over energy, so counts and shares are approximate.", "A shell's centre is the mean energy of the middle 80% of its filled states, over all its element's atoms, and its marks are the means around their 10% and 90% points. Its count includes its share of the bonds, so a formally empty shell has one too.", "What a shell has below the lowest energy that is counted, as in the 2s bands of N, O and F, is left out, so its count can be short.", "Energies are from the valence-band top, and states are counted down to −12 eV. A shell may have gaps between its marks, so its centre is a mean and needn't be a level. Weight in a distant band can pull a mark far out, and the centre too.", "The shares of the highest filled and the lowest empty state are means over any states that are degenerate with them. Those within 0.3 eV can differ, since a flatter band nearby can outweigh that state.", "The rest of the states lies in shells that aren't named, such as most elements' outer s, or in no orbital, as between the atoms. Most metals' empty p shells aren't projected on, so their neighbours' counts and shares take in part of that weight.", "The empty d shell of Sr is projected on for the shares, and not for the counts.", "The d shell of Sr is wide enough to take in part of the neighbours' states, so its weight in the filled states can be too high.", "The remaining notes are on the crystal's structure and ground state.", "The gap in r²SCAN is typically 20 to 30% too narrow, by our tests."], "values": {"filled_shells": {"Zr 4d": {"electrons_per_atom": 1.8, "centre_eV": -2.66, "lower_mark_eV": -3.5, "upper_mark_eV": -1.4}, "O 2p": {"electrons_per_atom": 5.1, "centre_eV": -1.58, "lower_mark_eV": -3.2, "upper_mark_eV": -0.3}}, "shares_within_0.3_eV_of_the_valence_band_top_percent": {"O 2p": 95, "Sr 4d": 2, "the rest": 2}, "shares_within_0.3_eV_of_the_conduction_band_bottom_percent": {"Zr 4d": 88, "Sr 4d": 7, "O 2p": 3, "the rest": 1}, "shares_of_the_highest_filled_state_percent": {"O 2p": 96, "Sr 4d": 2, "the rest": 1}, "shares_of_the_lowest_empty_state_percent": {"Zr 4d": 85, "Sr 4d": 8, "O 2p": 3, "the rest": 3}}, "structure": {"cell": {"a": 5.837, "c": 14.178}, "sites": [["Sr", "6a", 0, 0, 0.25], ["Zr", "6b", 0, 0, 0], ["O", "18e", 0.4324, 0, 0.25]], "relaxed_in": "r²SCAN", "starting_structure": "a calculated one from the Open Quantum Materials Database"}, "ground_state": {"method": "r²SCAN", "program": "our DFT code", "energy_above_hull_meV_per_atom": 7, "magnetic_order": "none"}, "notes_on_the_results": {"notes": ["The remaining notes are on the crystal's structure and ground state.", "The crystal lies 7 meV per atom above another structure of this formula, a measured one (COD 1528398) in space group Pnma."]}, "run_times": {"this_property": ["Our DFT code, r²SCAN single point with density of states, 2 runs (10 atoms, 6×6×6 k-mesh, 12×12×12 k-mesh for the density of states): 13 to 15 s each on 16 vCPUs (AMD EPYC).", "Of these, the runs added for the analysis of the shells (methods run: r²SCAN) used 4.0 vCPU-minutes.", "Of these, the runs added for the analysis of the band edges (methods run: r²SCAN) used 3.5 vCPU-minutes.", "A calculation may also rest on runs that weren't added for it."]}}